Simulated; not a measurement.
{"formula": "Pt3Zn", "space_group": "Cmmm", "property": "plasma frequency and Fermi velocity", "method": {"name": "r²SCAN", "program": "The DFT code and BoltzTraP2 26.3.1", "known_error": "In our tests on 28 metals, its plasma frequencies missed the measured ones by 13% in the median and were mostly too high, most of all in the magnets Fe and FeSn, at 1.7 and 2.6 times the measured."}, "notes": ["BoltzTraP2 interpolated the bands from 1343 irreducible k-points. The sums over the Fermi surface are at 300 K, without spin–orbit coupling. The plasma frequency is Drude's, unscreened. All electrons are taken to have one mean free path λ, which isn't calculated. Correlations that make electrons heavier are left out."], "structure": {"cell": {"a": 5.6, "b": 7.56, "c": 2.797}, "sites": [["Pt", "2a", 0, 0, 0], ["Pt", "4f", 0.25, 0.25, 0.5], ["Zn", "2b", 0.5, 0, 0]], "relaxed_in": "r²SCAN", "starting_structure": "a calculated one from the Alexandria database"}, "values": {"plasma_frequency_eV": 7.03, "rms_fermi_velocity_1e5_m_per_s": 6.32, "resistivity_times_mean_free_path_1e-16_ohm_m2": 6.72, "lowest_plasma_frequency_eV": 6.3, "highest_plasma_frequency_eV": 8.04, "resistivity_times_mean_free_path_along_best_axis_1e-16_ohm_m2": 5.0, "resistivity_times_mean_free_path_along_worst_axis_1e-16_ohm_m2": 8.12}, "ground_state": {"method": "r²SCAN", "program": "dft", "energy_above_hull_meV_per_atom": 0, "magnetic_order": "none"}, "notes_on_the_results": {"notes": ["The plasma frequency is 8.04 eV along c, 6.62 along b and 6.30 along a, with a root mean square of 7.03. On their own k-mesh, these sums have 0.70 states per eV and atom at the Fermi level.", "The resistivity times λ is 5.00 × 10⁻¹⁶ Ω m² along c, 8.10 along a and 8.12 along b, with a harmonic mean of 6.72."]}, "run_times": {"this_property": ["r²SCAN single point with band energies, 4 runs (4 atoms, 686 k-points): from 13 s (bands at 320 k-points) to 17 s (bands at 553 k-points) on 4 vCPUs (Intel Xeon), summing to 59 s.", "r²SCAN single point with band energies (4 atoms, 686 k-points, bands at 1,343 k-points): 7 s on 16 vCPUs (AMD EPYC).", "BoltzTraP2, band interpolation and Boltzmann transport, 3 runs (4 atoms, 6 bands): from 12 s (553 irreducible k-points) to 19 s (1,343 irreducible k-points) on 4 vCPUs (AMD EPYC), summing to 44 s.", "Together these used 8.7 vCPU-minutes."]}}